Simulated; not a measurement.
{"material": "amorphous SiO₂/largely crystalline HfO₂ with an oxide layer of 50% Sm and 50% Ti", "family": "dipole layers between amorphous silica and largely crystalline hafnia", "design": {"dopant": "Ti", "codopant": "Sm", "share": 50}, "added_cations_1e14_per_cm2": {"Sm": 3.63, "Ti": 3.63}, "method": "Learned potentials made this structure. NEP89 quenched the two films, and PET-MAD relaxed them, and then, with every mass set to 25 u, melted the middle of the stack at 5000 K, held it at 3200 K for 4.5 ps, cooled it to 1400 K in 9 ps and then to 100 K, and relaxed it. r²SCAN in our DFT code at 500 eV (PAW, Γ point, dipole correction) then relaxed it for up to 12 steps, towards 0.12 eV/Å. Atoms tagged 0 stayed where the potentials put them, and those tagged 2 moved as one body. The undoped stacks' and crystalline oxides' values were calculated beforehand in our DFT code, with the same PAW files. A threshold shift is the vacuum step of a blank, which is the same stack with a layer of HfO₂, less this stack's. The learned potential is poor for open 4f shells, so it melted Y in place of Sm, and only the DFT relaxation tells the two apart. There Sm is trivalent, with its 4f electrons held in the core, so their levels are left out of the gap.", "check_against_measurements": "This method missed its check: for six elements, differences between mean shifts were 0.32 V off, where 0.25 was allowed and predicting no change gives 0.44. That supports a large change's direction, and not its size. The other quantities are unchecked. No measured shift was compared for Sm. Measured with Ti alone, in other stacks: about +0.25 V for 1 nm of its oxide (Maeng et al., Applied Physics Letters 96, 082905, 2010).", "limits": "There is no silicon channel, gate metal or fixed charge, and the layer was put at the interface by hand. The potentials have no explicit long-range electrostatics. PET-MAD's energies favour large dipoles more than r²SCAN's do, so it probably exaggerates differences between layers. The slab's free faces can set its gap. The melt's height is fixed by an assumed volume for each oxide, which the added thickness mostly repeats.", "note": "This is one small glass. Its step scatters from glass to glass by 0.6 to 1.2 V, depending on the layer, so only the mean of many is a prediction. A state's shares are as our DFT code divides it among the atoms, and another division would give other shares.", "caution": "Some of these results are doubtful; see the notes after them.", "zero_of_the_shifts": "The blank only adds HfO₂ to HfO₂, which should shift nothing, yet its vacuum step lies 0.26 ± 0.05 V from that of the stack with no layer, for an unknown cause. So the zero of these shifts is unsure by about that much, and those from the blank were mostly more negative than the measured ones. This layer's mean shift is negative from the blank and positive from the stack with no layer, so the calculation doesn't show which way it moves a threshold.", "threshold_shift_of_all_cells_V": {"mean": -0.202, "standard_error": 0.065, "cells": 126, "mean_from_the_stack_with_no_layer": 0.062}, "r2SCAN": {"vacuum_step_hafnia_less_silica_eV": -1.093, "slab_gap_eV": 3.215, "highest_filled_state_shares": {"O": 0.97, "Si": 0.01, "Hf": 0.01, "Sm": 0.01, "Ti": 0.01}, "lowest_empty_state_shares": {"O": 0.25, "Si": 0.01, "Hf": 0.02, "Sm": 0.02, "Ti": 0.71}, "threshold_shift_V": -0.584, "largest_force_left_eV_per_angstrom": 0.077, "dopants": {"Sm": {"effective_coordination_number": 5.23, "oxygen_bond_angstrom": 2.309, "share_of_its_oxygens_on_Si": 0.39, "share_of_its_oxygens_on_Hf": 0.5}, "Ti": {"effective_coordination_number": 3.92, "oxygen_bond_angstrom": 1.859, "share_of_its_oxygens_on_Si": 0.47, "share_of_its_oxygens_on_Hf": 0.2}}, "Si_O_Si_bridges": 41, "oxygens_on_one_Si": 14, "O_O_bonds": 0}, "structure_from_the_learned_potentials": {"cell_angstrom": [10.5, 10.5, 29.0], "elements": "O O O O Si O O Si Si Si O O Si O O O O Si Si O O O O O Si Si O Si O O O O O Si Si Si O Si Si Si Si O O O O O O Si O O O O O O O O O O Si Si Si O O Si O O Si O O O Si O O O Hf O O Hf O O O Hf O O Hf O Hf Hf O O O O Hf Hf Hf O O O Hf Hf O O O O O O O Hf Hf Hf Hf O O Hf Hf O O O O Hf O O Hf Hf O Hf O Hf O O O Hf O O O O O O Hf O O O O O Sm Ti Ti Sm O Ti O Sm O O O Ti O O Sm O O O O O O O", "tags": "0100101111100111011011101001101010000000011100100110101000010000011011102121121212222122211211122112222222111111122211111211211212121212222212111111111111111111111111", "positions_angstrom": [[6.782, 2.084, 7.417], [8.134, 8.308, 10.843], [2.41, 1.189, 8.214], [6.141, 0.869, 5.177], [4.098, 3.892, 15.813], [6.708, 7.78, 6.446], [2.768, 3.905, 12.332], [9.502, 2.371, 11.063], [10.257, 4.947, 9.682], [7.374, 7.997, 12.281], [8.389, 2.077, 12.187], [4.824, 8.987, 5.298], [7.979, 6.825, 6.864], [7.626, 6.576, 13.029], [4.562, 6.248, 9.742], [0.413, 5.076, 13.081], [10.348, 5.186, 8.099], [2.578, 0.354, 9.69], [8.345, 7.116, 9.764], [9.706, 1.882, 7.82], [1.67, 0.812, 10.932], [9.839, 6.311, 16.049], [9.638, 6.313, 10.269], [5.014, 4.557, 7.614], [5.337, 1.042, 11.082], [10.426, 5.354, 6.484], [1.465, 5.712, 6.032], [1.184, 4.202, 12.027], [2.194, 9.343, 9.21], [2.702, 5.34, 8.31], [9.31, 3.678, 10.117], [10.083, 3.88, 5.927], [1.056, 1.887, 14.57], [9.359, 0.531, 8.654], [7.016, 2.098, 5.804], [4.957, 0.007, 5.905], [5.346, 5.989, 5.356], [6.513, 0.741, 8.274], [1.21, 9.049, 7.938], [5.143, 7.518, 5.965], [9.977, 2.309, 6.273], [7.061, 6.12, 10.034], [9.353, 3.591, 15.469], [1.149, 4.728, 10.482], [9.336, 6.486, 5.988], [7.905, 10.429, 8.293], [4.078, 0.354, 10.337], [2.366, 6.455, 7.182], [0.948, 1.643, 5.938], [6.1, 0.294, 12.302], [6.297, 1.278, 9.794], [7.331, 5.355, 7.053], [7.772, 9.182, 13.269], [8.602, 1.874, 5.464], [4.067, 3.714, 9.998], [1.222, 7.476, 7.728], [6.362, 3.542, 5.404], [3.753, 7.246, 6.828], [2.174, 0.802, 6.618], [5.69, 6.32, 10.876], [5.979, 4.816, 6.334], [10.334, 9.829, 8.213], [5.356, 10.391, 7.503], [4.13, 4.898, 8.93], [1.809, 9.721, 6.59], [4.288, 4.985, 14.609], [4.209, 3.801, 11.618], [3.577, 0.885, 5.798], [9.52, 1.002, 10.187], [5.237, 5.098, 11.959], [0.421, 7.49, 16.37], [8.545, 7.534, 8.183], [7.612, 5.552, 21.996], [4.973, 4.371, 17.127], [2.36, 6.671, 22.293], [2.307, 7.322, 20.151], [0.845, 2.01, 18.085], [9.362, 1.419, 22.294], [7.701, 9.785, 18.104], [7.61, 8.078, 21.804], [6.992, 4.994, 14.997], [4.11, 4.087, 23.393], [4.102, 2.831, 21.81], [5.861, 8.044, 23.756], [2.36, 1.422, 22.294], [7.604, 6.923, 18.174], [5.862, 6.67, 22.288], [4.11, 9.336, 23.391], [2.363, 5.237, 23.823], [2.049, 0.034, 16.27], [0.342, 4.413, 17.843], [0.608, 8.077, 21.807], [7.576, 8.332, 19.637], [2.396, 0.591, 18.175], [4.101, 2.967, 19.731], [5.864, 5.236, 23.816], [0.609, 2.828, 21.812], [5.184, 10.222, 16.399], [5.87, 0.336, 18.233], [5.862, 1.42, 22.293], [9.362, 2.792, 23.764], [2.358, 8.044, 23.762], [5.861, 10.484, 23.819], [2.362, 10.486, 23.82], [4.11, 0.305, 22.001], [7.61, 2.828, 21.809], [7.698, 4.398, 17.931], [9.35, 5.671, 18.336], [7.603, 3.044, 19.65], [0.761, 3.321, 19.634], [4.169, 8.016, 19.685], [4.539, 7.022, 17.955], [0.396, 2.71, 11.941], [0.611, 9.333, 23.391], [7.612, 9.332, 23.39], [9.362, 10.482, 23.821], [5.008, 2.6, 15.319], [9.255, 9.423, 19.995], [5.881, 6.843, 20.159], [9.367, 0.388, 18.479], [9.4, 6.878, 20.118], [7.612, 0.303, 22.002], [0.617, 2.997, 16.239], [5.987, 5.641, 18.345], [9.36, 8.041, 23.759], [0.485, 8.274, 19.759], [2.537, 4.182, 19.678], [7.613, 4.086, 23.389], [5.928, 1.636, 20.141], [9.36, 5.235, 23.818], [7.286, 1.17, 14.608], [0.612, 4.084, 23.396], [2.388, 1.608, 20.146], [5.86, 2.795, 23.761], [5.779, 9.379, 19.674], [0.612, 0.301, 22.001], [0.613, 5.55, 22.002], [2.36, 2.795, 23.766], [9.363, 6.669, 22.289], [4.102, 8.08, 21.807], [9.263, 1.673, 20.021], [4.11, 5.554, 22.002], [7.406, 1.796, 17.98], [1.958, 7.38, 15.99], [3.834, 8.322, 16.335], [5.753, 5.981, 14.1], [8.012, 0.519, 13.167], [4.937, 0.697, 14.396], [5.783, 7.663, 11.791], [0.397, 0.079, 15.347], [5.807, 4.184, 19.748], [9.134, 5.421, 14.26], [10.325, 8.897, 15.812], [4.175, 1.658, 18.177], [0.749, 9.991, 18.736], [1.362, 1.0, 12.835], [4.9, 2.391, 11.963], [2.893, 0.353, 13.433], [7.275, 3.05, 16.036], [3.463, 9.417, 18.453], [2.553, 3.59, 16.134], [9.83, 1.009, 16.466], [5.317, 7.467, 14.895], [9.357, 4.237, 19.88], [0.216, 7.341, 18.017], [10.279, 0.089, 13.427]]}, "structure_after_r2SCAN": {"cell_angstrom": [10.5, 10.5, 29.0], "elements": "O O O O Si O O Si Si Si O O Si O O O O Si Si O O O O O Si Si O Si O O O O O Si Si Si O Si Si Si Si O O O O O O Si O O O O O O O O O O Si Si Si O O Si O O Si O O O Si O O O Hf O O Hf O O O Hf O O Hf O Hf Hf O O O O Hf Hf Hf O O O Hf Hf O O O O O O O Hf Hf Hf Hf O O Hf Hf O O O O Hf O O Hf Hf O Hf O Hf O O O Hf O O O O O O Hf O O O O O Sm Ti Ti Sm O Ti O Sm O O O Ti O O Sm O O O O O O O", "tags": "0100101111100111011011101001101010000000011100100110101000010000011011102121121212222122211211122112222222111111122211111211211212121212222212111111111111111111111111", "positions_angstrom": [[6.782, 2.084, 7.417], [8.118, 8.318, 10.798], [2.41, 1.189, 8.214], [6.141, 0.869, 5.177], [4.077, 3.812, 15.638], [6.708, 7.78, 6.446], [2.801, 3.784, 12.267], [9.466, 2.374, 11.057], [10.257, 4.934, 9.676], [7.295, 7.997, 12.198], [8.349, 2.09, 12.173], [4.824, 8.987, 5.298], [7.979, 6.825, 6.864], [7.503, 6.514, 12.834], [4.547, 6.248, 9.723], [0.551, 5.069, 13.018], [10.348, 5.186, 8.099], [2.598, 0.344, 9.655], [8.348, 7.105, 9.752], [9.706, 1.882, 7.82], [1.658, 0.854, 10.841], [9.725, 6.202, 15.948], [9.639, 6.301, 10.278], [5.014, 4.557, 7.614], [5.366, 1.007, 11.031], [10.426, 5.354, 6.484], [1.465, 5.712, 6.032], [1.234, 4.135, 11.965], [2.207, 9.331, 9.198], [2.702, 5.34, 8.31], [9.281, 3.688, 10.119], [10.083, 3.88, 5.927], [1.095, 1.742, 14.441], [9.359, 0.531, 8.654], [7.016, 2.098, 5.804], [4.957, 0.007, 5.905], [5.346, 5.989, 5.356], [6.513, 0.741, 8.274], [1.21, 9.049, 7.938], [5.143, 7.518, 5.965], [9.977, 2.309, 6.273], [7.061, 6.104, 9.984], [9.354, 3.489, 15.258], [1.164, 4.672, 10.427], [9.336, 6.486, 5.988], [7.905, 10.429, 8.293], [4.091, 0.334, 10.305], [2.366, 6.455, 7.182], [0.948, 1.643, 5.938], [6.147, 0.19, 12.176], [6.304, 1.321, 9.764], [7.331, 5.355, 7.053], [7.748, 9.097, 13.247], [8.602, 1.874, 5.464], [4.096, 3.681, 9.961], [1.222, 7.476, 7.728], [6.362, 3.542, 5.404], [3.753, 7.246, 6.828], [2.174, 0.802, 6.618], [5.694, 6.316, 10.83], [5.979, 4.816, 6.334], [10.334, 9.829, 8.213], [5.356, 10.391, 7.503], [4.13, 4.898, 8.93], [1.809, 9.721, 6.59], [4.24, 5.007, 14.534], [4.249, 3.743, 11.576], [3.577, 0.885, 5.798], [9.494, 0.997, 10.192], [5.242, 5.072, 11.907], [0.349, 7.359, 16.184], [8.545, 7.534, 8.183], [7.624, 5.416, 21.79], [4.991, 4.183, 16.962], [2.372, 6.536, 22.087], [2.31, 7.169, 19.957], [0.89, 1.893, 17.866], [9.374, 1.284, 22.088], [7.709, 9.644, 17.926], [7.622, 7.943, 21.598], [6.94, 5.012, 14.916], [4.122, 3.952, 23.187], [4.114, 2.695, 21.604], [5.873, 7.908, 23.55], [2.372, 1.287, 22.088], [7.602, 6.798, 17.977], [5.875, 6.534, 22.082], [4.122, 9.201, 23.185], [2.375, 5.102, 23.617], [2.063, -0.184, 16.078], [0.333, 4.287, 17.661], [0.62, 7.942, 21.601], [7.583, 8.197, 19.44], [2.412, 0.462, 17.972], [4.106, 2.84, 19.53], [5.876, 5.1, 23.611], [0.621, 2.693, 21.606], [5.184, 10.12, 16.291], [5.898, 0.212, 18.096], [5.874, 1.284, 22.087], [9.374, 2.657, 23.559], [2.37, 7.909, 23.556], [5.873, 10.348, 23.614], [2.374, 10.35, 23.615], [4.122, 0.17, 21.795], [7.622, 2.692, 21.603], [7.709, 4.278, 17.783], [9.352, 5.557, 18.159], [7.626, 2.93, 19.475], [0.764, 3.173, 19.445], [4.163, 7.856, 19.481], [4.52, 6.855, 17.751], [0.371, 2.69, 11.915], [0.623, 9.198, 23.186], [7.624, 9.197, 23.184], [9.374, 10.347, 23.615], [4.939, 2.54, 15.04], [9.264, 9.294, 19.804], [5.892, 6.697, 19.953], [9.366, 0.25, 18.304], [9.414, 6.765, 19.914], [7.624, 0.168, 21.797], [0.608, 2.919, 16.069], [5.996, 5.508, 18.159], [9.372, 7.906, 23.553], [0.506, 8.158, 19.564], [2.534, 4.04, 19.481], [7.625, 3.95, 23.183], [5.931, 1.499, 19.944], [9.372, 5.1, 23.613], [7.312, 1.022, 14.507], [0.624, 3.949, 23.19], [2.402, 1.467, 19.938], [5.872, 2.66, 23.555], [5.774, 9.223, 19.476], [0.624, 0.166, 21.796], [0.625, 5.414, 21.797], [2.372, 2.659, 23.56], [9.375, 6.533, 22.084], [4.114, 7.944, 21.601], [9.31, 1.554, 19.826], [4.122, 5.418, 21.796], [7.453, 1.654, 17.835], [1.828, 7.17, 15.657], [3.72, 8.181, 16.11], [5.721, 5.95, 13.974], [8.079, 0.428, 13.086], [4.897, 0.516, 14.24], [5.727, 7.716, 11.65], [0.374, -0.058, 15.196], [5.811, 4.047, 19.56], [9.12, 5.367, 14.038], [10.252, 8.778, 15.664], [4.185, 1.53, 17.979], [0.756, 9.879, 18.553], [1.329, 0.897, 12.721], [4.954, 2.342, 11.933], [2.795, 0.112, 13.263], [7.219, 2.946, 15.871], [3.417, 9.268, 18.309], [2.537, 3.507, 15.961], [9.834, 0.9, 16.29], [5.307, 7.513, 14.616], [9.368, 4.117, 19.708], [0.265, 7.214, 17.831], [10.192, 0.024, 13.297]]}, "notes_on_the_results": {"known_limit": "Where our DFT code holds a lanthanide's 4f shell in the core, it uses pslibrary's PAW files with an added f projector. That projector was set by agreement with VASP, so a repeat in VASP isn't wholly independent. "}, "run_times": ["melt and quench of 2 cells with the learned potential PET-MAD, 64 runs (166 atoms): 2,433 to 7,972 s each on 4 vCPUs (AMD EPYC, Intel Xeon).", "r²SCAN relaxation in our DFT code, 128 runs (166 atoms): 126 to 1,040 s each on 16 vCPUs (AMD EPYC, Intel Xeon).", "HSE06 single point in our DFT code, 4 runs (166 atoms): 474 to 921 s each on 16 vCPUs (AMD EPYC)."]}